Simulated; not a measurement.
{"series": "recombinative desorption, as the site's atoms change (reaction: Br* + H* → HBr(g); crystal: Ge; face: (111); cover of the other sites: H; site: two neighbouring top atoms)", "what_changes": "the site's atoms", "about": "These values are gathered from the members' own records, and the series may have further members that aren't given here. A pair of members is compared in the methods that have both. The methods disagree on it if two put it in opposite orders, each by more than any stated margin, and it's otherwise too close to tell if one is within that margin. Signs are counted likewise. A percentage is null where the mean size is within the margin. Agreement between methods doesn't show that they're right.", "quantities": [{"quantity": "the largest rise on the whole way from the reactants to the products, any desorption included, in eV", "methods_and_checks": ["Plane-wave PAW DFT on slabs in the DFT code, with no zero-point terms. A learned potential proposed the structures, r²SCAN+rVV10 converged them, and any other method is a single point on those. This sort of step missed our check against measurements. Against 6 measured barriers to the desorption of H₂ from Si, Ge and diamond, and of HCl and HBr from Ge, with zero-point terms added and the lowest of our mechanisms for each, r²SCAN+rVV10 was off by 0.33 eV on average (15% of their mean size), and too high in 4. On the same structures the error was 0.34 eV (15%) in HSE06-D3(BJ), 0.43 eV (19%) in rev-vdW-DF2, 0.49 eV (21%) in RPBE. Of 8 differences over 0.3 eV between those cases, r²SCAN+rVV10 had the right sign in 8, and was off by 0.63 eV (39%) on average. Most of the references rest on desorption peaks with an assumed prefactor, and are uncertain by about 15%. The largest misses, on diamond, are each for one mechanism. RPBE has no dispersion term, so can put a state that dispersion binds, as it does a large adsorbed molecule, far too high. The methods' agreement is therefore also counted without it."], "members": [{"member": "at two neighbouring top atoms (Ge–Br and Ge–H)", "note": "No saddle was found.", "r²SCAN+rVV10": 2.59, "HSE06-D3(BJ)": 2.65, "rev-vdW-DF2": 2.13, "RPBE": 1.8}, {"member": "at two neighbouring top atoms (Ge–Br and Sn–H)", "note": "No saddle was found.", "r²SCAN+rVV10": 2.16, "HSE06-D3(BJ)": 2.25, "rev-vdW-DF2": 1.71, "RPBE": 1.36}], "agreement": {"margin": 0.03, "all methods but RPBE": {"on_each_member's_sign": {"agree": 2, "disagree": 0}, "on_each_pair's_order": {"agree": 1, "disagree": 0}}, "all methods": {"on_each_member's_sign": {"agree": 2, "disagree": 0}, "on_each_pair's_order": {"agree": 1, "disagree": 0}}, "HSE06-D3(BJ) against r²SCAN+rVV10": {"on_each_member's_sign": {"agree": 2, "disagree": 0}, "on_each_pair's_order": {"agree": 1, "disagree": 0}, "mean_difference": 0.075, "mean_absolute_difference_as_percent_of_the_mean_size": 3.2, "mean_absolute_difference_in_changes_between_members_as_percent_of_their_mean_size": 7.0}, "rev-vdW-DF2 against r²SCAN+rVV10": {"on_each_member's_sign": {"agree": 2, "disagree": 0}, "on_each_pair's_order": {"agree": 1, "disagree": 0}, "mean_difference": -0.455, "mean_absolute_difference_as_percent_of_the_mean_size": 19.2, "mean_absolute_difference_in_changes_between_members_as_percent_of_their_mean_size": 2.3}, "RPBE against r²SCAN+rVV10": {"on_each_member's_sign": {"agree": 2, "disagree": 0}, "on_each_pair's_order": {"agree": 1, "disagree": 0}, "mean_difference": -0.795, "mean_absolute_difference_as_percent_of_the_mean_size": 33.5, "mean_absolute_difference_in_changes_between_members_as_percent_of_their_mean_size": 2.3}}}, {"quantity": "the reaction energy, in eV", "methods_and_checks": ["Plane-wave PAW DFT on slabs in the DFT code, with no zero-point terms. A learned potential proposed the structures, r²SCAN+rVV10 converged them, and any other method is a single point on those. This sort of step missed our check against measurements. Against 6 measured barriers to the desorption of H₂ from Si, Ge and diamond, and of HCl and HBr from Ge, with zero-point terms added and the lowest of our mechanisms for each, r²SCAN+rVV10 was off by 0.33 eV on average (15% of their mean size), and too high in 4. On the same structures the error was 0.34 eV (15%) in HSE06-D3(BJ), 0.43 eV (19%) in rev-vdW-DF2, 0.49 eV (21%) in RPBE. Of 8 differences over 0.3 eV between those cases, r²SCAN+rVV10 had the right sign in 8, and was off by 0.63 eV (39%) on average. Most of the references rest on desorption peaks with an assumed prefactor, and are uncertain by about 15%. The largest misses, on diamond, are each for one mechanism. RPBE has no dispersion term, so can put a state that dispersion binds, as it does a large adsorbed molecule, far too high. The methods' agreement is therefore also counted without it."], "members": [{"member": "at two neighbouring top atoms (Ge–Br and Ge–H)", "r²SCAN+rVV10": 2.59, "HSE06-D3(BJ)": 2.65, "rev-vdW-DF2": 2.13, "RPBE": 1.8}, {"member": "at two neighbouring top atoms (Ge–Br and Sn–H)", "r²SCAN+rVV10": 2.16, "HSE06-D3(BJ)": 2.25, "rev-vdW-DF2": 1.71, "RPBE": 1.36}], "agreement": {"margin": 0.03, "all methods but RPBE": {"on_each_member's_sign": {"agree": 2, "disagree": 0}, "on_each_pair's_order": {"agree": 1, "disagree": 0}}, "all methods": {"on_each_member's_sign": {"agree": 2, "disagree": 0}, "on_each_pair's_order": {"agree": 1, "disagree": 0}}, "HSE06-D3(BJ) against r²SCAN+rVV10": {"on_each_member's_sign": {"agree": 2, "disagree": 0}, "on_each_pair's_order": {"agree": 1, "disagree": 0}, "mean_difference": 0.075, "mean_absolute_difference_as_percent_of_the_mean_size": 3.2, "mean_absolute_difference_in_changes_between_members_as_percent_of_their_mean_size": 7.0}, "rev-vdW-DF2 against r²SCAN+rVV10": {"on_each_member's_sign": {"agree": 2, "disagree": 0}, "on_each_pair's_order": {"agree": 1, "disagree": 0}, "mean_difference": -0.455, "mean_absolute_difference_as_percent_of_the_mean_size": 19.2, "mean_absolute_difference_in_changes_between_members_as_percent_of_their_mean_size": 2.3}, "RPBE against r²SCAN+rVV10": {"on_each_member's_sign": {"agree": 2, "disagree": 0}, "on_each_pair's_order": {"agree": 1, "disagree": 0}, "mean_difference": -0.795, "mean_absolute_difference_as_percent_of_the_mean_size": 33.5, "mean_absolute_difference_in_changes_between_members_as_percent_of_their_mean_size": 2.3}}}]}